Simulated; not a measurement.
{"material": "amorphous SiO₂/largely crystalline HfO₂ with an oxide layer of 50% Al and 50% Be, at 3.6×10¹⁴ cations/cm²", "family": "thinner and thicker dipole layers between amorphous silica and largely crystalline hafnia", "design": {"dopant": "Be", "codopant": "Al", "share": 50, "cations": 4}, "added_cations_1e14_per_cm2": {"Al": 1.81, "Be": 1.81}, "method": "Learned potentials made this structure. NEP89 quenched the two films, and PET-MAD relaxed them, and then, with every mass set to 25 u, melted the middle of the stack at 5000 K, held it at 3200 K for 4.5 ps, cooled it to 1400 K in 9 ps and then to 100 K, and relaxed it. r²SCAN at 500 eV (PAW, Γ point, dipole correction) then relaxed it for up to 12 steps, towards 0.12 eV/Å. Atoms tagged 0 stayed where the potentials put them, and those tagged 2 moved as one body. The undoped stacks' and crystalline oxides' values were calculated beforehand in the DFT code, with the same PAW files. A threshold shift is the vacuum step of a blank, which is the same stack with a layer of HfO₂, less this stack's. The blank's layer has as many cations as this one. What HSE06 adds to the blank is taken from a blank with eight. No cell was tested for whether bonds still join the silica to the hafnia.", "check_against_measurements": "At this dose the method failed its check. With La, Al and Y, mean shifts from the blank were 0.165 V off, where predicting no shift gives 0.166, though the three came out in the measured order. From the stack with no layer, which wasn't the check's zero, they were 0.05 V off. The measured values were interpolated or scaled from other doses, and the other elements and quantities are unchecked at this one. Measured with Al alone, in other stacks: +40 mV for each 10¹⁴/cm² (Suarez-Segovia et al., IEEE Electron Device Letters), and +0.12 V for 0.56 nm of its oxide (Zheng et al., IEEE Transactions on Electron Devices, 2022). No measured shift was compared for Be.", "limits": "There is no silicon channel, gate metal or fixed charge, and the layer was put at the interface by hand. The potentials have no explicit long-range electrostatics. PET-MAD's energies favour large dipoles more than r²SCAN's do, so it probably exaggerates differences between layers. The slab's free faces can set its gap. The melt's height is fixed by an assumed volume for each oxide, which the added thickness mostly repeats.", "note": "This is one small glass. Its step scatters from glass to glass by 0.6 to 1.2 V, depending on the layer, so only the mean of many is a prediction. A state's shares are as the DFT code divides it among the atoms, and another division would give other shares.", "zero_of_the_shifts": "The blank only adds HfO₂ to HfO₂, which should shift nothing, yet its vacuum step lies 0.21 ± 0.05 V from that of the stack with no layer, for an unknown cause. So the zero of these shifts is unsure by about that much, and those from the blank were mostly more negative than the measured ones.", "threshold_shift_of_all_cells_V": {"mean": 0.135, "standard_error": 0.071, "cells": 126, "mean_from_the_stack_with_no_layer": 0.341}, "r2SCAN": {"vacuum_step_hafnia_less_silica_eV": -1.382, "slab_gap_eV": 4.233, "highest_filled_state_shares": {"O": 0.95, "Si": 0.0, "Hf": 0.05, "Be": 0.0, "Al": 0.0}, "lowest_empty_state_shares": {"O": 0.44, "Si": 0.01, "Hf": 0.55, "Be": 0.0, "Al": 0.0}, "threshold_shift_V": 0.209, "largest_force_left_eV_per_angstrom": 0.093, "dopants": {"Al": {"effective_coordination_number": 4.01, "oxygen_bond_angstrom": 1.783, "share_of_its_oxygens_on_Si": 0.5, "share_of_its_oxygens_on_Hf": 0.62}, "Be": {"effective_coordination_number": 2.92, "oxygen_bond_angstrom": 1.541, "share_of_its_oxygens_on_Si": 0.17, "share_of_its_oxygens_on_Hf": 0.83}}, "Si_O_Si_bridges": 41, "oxygens_on_one_Si": 14, "O_O_bonds": 0}, "structure_from_the_learned_potentials": {"cell_angstrom": [10.5, 10.5, 27.0], "elements": "O Si O Si O O O Si O O Si Si O O Si Si O Si O Si O O O O O O Si O O Si Si O Si O O O O O O O O O Si O Si Si Si Si O O O O O O O O Si Si O O O O Si Si O O Si O O O O Si O O Hf O Hf O O O O O O O Hf Hf O Hf O O O O O O O O O O O Hf O Hf O O O Hf Hf O Hf O Hf O O O O Hf O O O O O Hf Hf Hf O Hf O Hf O O O O O Hf Hf O Hf Hf Hf O Hf O Hf O Be Al O O O Al Be O O", "tags": "100110101110011100010110001110011100100000011001011110001000101100111110121121111111111222122111222222212111222122212121222111112221211222211122111111111", "positions_angstrom": [[0.704, 5.365, 14.473], [8.084, 5.656, 6.46], [2.458, 1.23, 7.656], [9.43, 9.465, 12.18], [4.341, 6.131, 9.727], [4.621, 7.228, 5.365], [2.306, 2.918, 9.771], [8.967, 0.831, 7.044], [4.171, 6.865, 12.052], [5.977, 8.085, 10.376], [1.658, 2.082, 11.03], [7.81, 8.662, 6.662], [7.625, 8.585, 8.295], [8.606, 6.502, 10.674], [2.547, 6.576, 11.947], [6.631, 9.238, 9.433], [8.011, 5.58, 8.089], [2.859, 3.557, 5.627], [8.404, 7.239, 6.133], [7.914, 5.839, 12.013], [5.014, 1.647, 7.103], [9.741, 7.463, 16.049], [9.944, 0.368, 12.87], [6.356, 9.006, 6.03], [0.539, 3.223, 7.825], [4.599, 8.04, 7.829], [6.957, 1.359, 10.955], [9.397, 4.203, 9.782], [6.37, 5.661, 11.491], [5.016, 5.669, 5.779], [3.93, 6.607, 8.255], [7.268, 10.358, 10.426], [1.245, 7.394, 9.121], [2.084, 5.076, 12.122], [9.648, 1.973, 6.096], [4.716, 5.544, 7.357], [9.69, 9.502, 10.602], [10.43, 6.488, 8.813], [6.643, 5.344, 5.695], [5.637, 10.237, 8.618], [2.336, 6.854, 8.013], [2.965, 3.714, 7.239], [6.07, 1.26, 8.25], [8.384, 2.112, 11.073], [5.298, 6.703, 10.887], [10.417, 3.417, 6.306], [4.815, 8.59, 6.299], [1.626, 10.426, 15.766], [9.85, 0.458, 8.339], [7.896, 6.656, 13.408], [5.266, 8.04, 14.198], [1.105, 0.726, 10.325], [1.851, 7.252, 10.647], [3.967, 4.629, 5.032], [7.546, 1.38, 7.603], [0.984, 8.976, 8.904], [6.068, 1.392, 14.099], [3.644, 0.997, 6.514], [3.87, 9.921, 6.084], [9.304, 4.615, 6.075], [6.312, 1.381, 12.464], [1.226, 3.705, 5.324], [9.092, 5.725, 9.313], [9.353, 3.396, 11.176], [8.76, 9.914, 6.257], [3.258, 1.998, 5.268], [0.155, 10.212, 9.522], [7.876, 9.312, 12.595], [6.088, 2.026, 9.719], [2.358, 7.282, 13.467], [10.21, 8.186, 12.812], [2.073, 2.758, 8.191], [4.531, 0.172, 17.248], [3.195, 9.098, 20.146], [8.364, 3.484, 16.485], [8.401, 7.152, 18.326], [1.443, 7.984, 20.431], [6.818, 4.785, 16.642], [8.626, 9.708, 15.147], [4.185, 5.345, 15.001], [9.79, 4.717, 17.114], [8.757, 2.192, 17.883], [0.29, 0.927, 15.796], [1.676, 5.607, 17.044], [3.289, 1.598, 17.857], [3.113, 6.849, 17.778], [5.955, 10.38, 14.708], [10.194, 0.071, 21.534], [8.442, 4.168, 21.96], [4.941, 4.168, 21.968], [4.975, 7.955, 18.219], [8.445, 1.362, 21.909], [1.445, 9.422, 21.958], [6.764, 8.018, 16.317], [2.95, 3.109, 16.453], [1.382, 7.765, 18.352], [10.192, 9.098, 20.145], [8.442, 9.42, 21.96], [4.943, 6.611, 21.911], [3.194, 5.318, 21.536], [10.19, 1.321, 19.95], [3.195, 0.067, 21.537], [1.44, 6.612, 21.903], [1.848, 0.035, 17.384], [1.439, 1.364, 21.907], [10.378, 0.881, 17.96], [10.283, 6.574, 17.801], [2.784, 0.578, 14.889], [6.693, 0.069, 21.536], [3.196, 3.848, 20.145], [8.441, 2.733, 20.434], [4.871, 2.794, 18.181], [6.689, 3.849, 20.147], [3.195, 1.321, 19.954], [4.944, 9.419, 21.964], [9.239, 1.041, 14.531], [6.688, 6.572, 19.954], [2.735, 1.78, 12.167], [6.691, 9.1, 20.144], [1.337, 2.436, 18.306], [10.193, 6.57, 19.95], [8.442, 7.984, 20.434], [6.692, 5.317, 21.538], [0.474, 7.406, 14.39], [4.638, 5.494, 17.752], [7.219, 8.386, 14.18], [3.5, 7.828, 16.019], [5.043, 9.16, 16.206], [1.446, 4.17, 21.96], [3.194, 6.571, 19.953], [4.946, 1.362, 21.913], [1.184, 9.009, 15.241], [8.444, 6.609, 21.904], [1.082, 3.957, 15.955], [6.537, 6.606, 17.779], [10.194, 3.846, 20.145], [4.943, 7.981, 20.435], [1.445, 2.732, 20.433], [10.194, 5.318, 21.533], [8.681, 4.416, 12.276], [4.747, 4.059, 16.386], [4.788, 2.354, 14.431], [4.942, 2.731, 20.437], [6.692, 1.323, 19.953], [9.198, 8.941, 16.39], [3.91, 6.966, 14.409], [9.522, 9.703, 17.631], [7.408, 2.05, 14.864], [9.762, 3.026, 15.164], [3.066, 1.998, 13.869], [1.479, 4.493, 13.369], [0.339, 2.914, 11.613], [1.875, 3.252, 14.187]]}, "structure_after_r2SCAN": {"cell_angstrom": [10.5, 10.5, 27.0], "elements": "O Si O Si O O O Si O O Si Si O O Si Si O Si O Si O O O O O O Si O O Si Si O Si O O O O O O O O O Si O Si Si Si Si O O O O O O O O Si Si O O O O Si Si O O Si O O O O Si O O Hf O Hf O O O O O O O Hf Hf O Hf O O O O O O O O O O O Hf O Hf O O O Hf Hf O Hf O Hf O O O O Hf O O O O O Hf Hf Hf O Hf O Hf O O O O O Hf Hf O Hf Hf Hf O Hf O Hf O Be Al O O O Al Be O O", "tags": "100110101110011100010110001110011100100000011001011110001000101100111110121121111111111222122111222222212111222122212121222111112221211222211122111111111", "positions_angstrom": [[0.586, 5.388, 14.381], [8.084, 5.656, 6.46], [2.458, 1.23, 7.656], [9.411, 9.486, 12.116], [4.319, 6.129, 9.727], [4.621, 7.228, 5.365], [2.291, 2.928, 9.768], [8.967, 0.831, 7.044], [4.132, 6.799, 12.06], [5.954, 8.086, 10.382], [1.627, 2.085, 11.012], [7.81, 8.662, 6.662], [7.625, 8.585, 8.295], [8.58, 6.521, 10.647], [2.493, 6.555, 11.898], [6.625, 9.238, 9.433], [8.011, 5.58, 8.089], [2.859, 3.557, 5.627], [8.404, 7.239, 6.133], [7.883, 5.86, 11.979], [5.014, 1.647, 7.103], [9.609, 7.545, 15.915], [9.982, 0.365, 12.796], [6.356, 9.006, 6.03], [0.539, 3.223, 7.825], [4.599, 8.04, 7.829], [6.919, 1.385, 10.923], [9.378, 4.21, 9.769], [6.346, 5.644, 11.456], [5.016, 5.669, 5.779], [3.93, 6.607, 8.255], [7.249, 10.39, 10.398], [1.24, 7.399, 9.1], [1.982, 5.072, 12.048], [9.648, 1.973, 6.096], [4.716, 5.544, 7.357], [9.649, 9.5, 10.539], [10.43, 6.488, 8.813], [6.643, 5.344, 5.695], [5.637, 10.237, 8.618], [2.336, 6.854, 8.013], [2.965, 3.714, 7.239], [6.07, 1.26, 8.25], [8.344, 2.133, 11.102], [5.271, 6.697, 10.887], [10.417, 3.417, 6.306], [4.815, 8.59, 6.299], [1.503, 10.448, 15.688], [9.85, 0.458, 8.339], [7.832, 6.718, 13.343], [5.186, 8.151, 14.047], [1.098, 0.725, 10.305], [1.849, 7.276, 10.613], [3.967, 4.629, 5.032], [7.546, 1.38, 7.603], [0.984, 8.976, 8.904], [5.974, 1.46, 14.018], [3.644, 0.997, 6.514], [3.87, 9.921, 6.084], [9.304, 4.615, 6.075], [6.208, 1.422, 12.391], [1.226, 3.705, 5.324], [9.088, 5.735, 9.306], [9.323, 3.413, 11.163], [8.76, 9.914, 6.257], [3.258, 1.998, 5.268], [0.154, 10.212, 9.505], [7.856, 9.391, 12.532], [6.07, 2.063, 9.688], [2.277, 7.299, 13.378], [10.15, 8.174, 12.718], [2.073, 2.758, 8.191], [4.378, 0.218, 17.124], [3.056, 9.177, 19.967], [8.244, 3.549, 16.324], [8.272, 7.226, 18.164], [1.304, 8.063, 20.252], [6.713, 4.865, 16.514], [8.53, 9.794, 15.034], [4.154, 5.407, 14.829], [9.664, 4.778, 16.97], [8.604, 2.289, 17.748], [0.169, 0.939, 15.651], [1.559, 5.67, 16.893], [3.162, 1.67, 17.682], [2.988, 6.921, 17.607], [5.877, 10.458, 14.625], [10.054, 0.15, 21.355], [8.303, 4.248, 21.781], [4.802, 4.247, 21.788], [4.849, 8.025, 18.055], [8.306, 1.442, 21.73], [1.306, 9.502, 21.779], [6.671, 8.093, 16.182], [2.872, 3.186, 16.301], [1.249, 7.833, 18.176], [10.053, 9.177, 19.966], [8.303, 9.499, 21.781], [4.803, 6.69, 21.731], [3.055, 5.397, 21.357], [10.051, 1.4, 19.77], [3.056, 0.146, 21.358], [1.301, 6.691, 21.724], [1.68, 0.09, 17.31], [1.3, 1.443, 21.728], [10.209, 0.954, 17.805], [10.153, 6.627, 17.648], [2.694, 0.632, 14.871], [6.554, 0.148, 21.357], [3.056, 3.928, 19.966], [8.302, 2.812, 20.255], [4.746, 2.848, 18.033], [6.55, 3.928, 19.968], [3.056, 1.4, 19.775], [4.804, 9.498, 21.784], [9.147, 1.09, 14.374], [6.548, 6.651, 19.775], [2.7, 1.775, 12.144], [6.551, 9.179, 19.965], [1.174, 2.561, 18.078], [10.054, 6.65, 19.771], [8.302, 8.063, 20.255], [6.552, 5.396, 21.359], [0.396, 7.416, 14.305], [4.506, 5.561, 17.592], [7.135, 8.461, 14.085], [3.422, 7.86, 15.848], [4.926, 9.227, 16.075], [1.307, 4.249, 21.781], [3.055, 6.651, 19.774], [4.807, 1.441, 21.733], [1.11, 9.026, 15.148], [8.305, 6.688, 21.725], [0.966, 3.972, 15.885], [6.416, 6.67, 17.619], [10.055, 3.926, 19.966], [4.804, 8.06, 20.256], [1.306, 2.812, 20.254], [10.055, 5.397, 21.354], [8.666, 4.449, 12.258], [4.664, 4.134, 16.231], [4.694, 2.41, 14.362], [4.803, 2.81, 20.258], [6.552, 1.402, 19.773], [9.036, 9.003, 16.279], [3.876, 7.02, 14.231], [9.307, 9.804, 17.508], [7.314, 2.134, 14.741], [9.67, 3.051, 15.054], [2.973, 2.043, 13.84], [1.366, 4.511, 13.302], [0.301, 2.91, 11.585], [1.748, 3.267, 14.105]]}, "run_times": ["melt and quench of 2 cells with the learned potential PET-MAD, 64 runs (153 atoms): 2,022 to 5,559 s each on 4 vCPUs (AMD EPYC, Intel Xeon).", "r²SCAN relaxation, 128 runs (153 atoms): 87 to 717 s each on 16 vCPUs (AMD EPYC, Intel Xeon).", "HSE06 single point, 4 runs (153 atoms): 352 to 826 s each on 16 vCPUs (AMD EPYC, Intel Xeon)."]}